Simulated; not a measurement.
{"formula": "GaH2Br5", "space_group": "P1", "property": "band gap", "method": {"name": "HSE06, without phonons or spin–orbit coupling, but for the values that name the coupling", "program": "dft"}, "values": {"band_gap_eV": 4.65, "gap_type": "direct", "valence_top_at": "Γ", "conduction_bottom_at": "Γ", "least_direct_gap_eV": 4.65, "band_gap_with_spin_orbit_eV": 4.56}, "structure": {"cell": {"a": 5.376, "b": 6.898, "c": 6.833, "alpha": 79.65, "beta": 67.74, "gamma": 65.17}, "sites": [["Ga", "1a", 0, 0, 0], ["H", "1a", 0.0338, 0.3944, 0.6123], ["H", "1a", 0.3591, 0.0807, 0.2251], ["Br", "1a", 0.0438, 0.2722, 0.1364], ["Br", "1a", 0.2058, 0.5205, 0.5076], ["Br", "1a", 0.4147, 0.6997, 0.9299], ["Br", "1a", 0.616, 0.9191, 0.3041], ["Br", "1a", 0.8121, 0.1328, 0.7306]], "relaxed_in": "r²SCAN+rVV10", "starting_structure": "a calculated one from the Alexandria database"}, "ground_state": {"method": "r²SCAN+rVV10", "program": "dft", "energy_above_hull_meV_per_atom": 13, "band_gap_eV": 3.86, "magnetic_order": "none"}, "notes_on_the_results": {"notes": ["The gap with spin–orbit coupling is HSE06's, less the 0.09 eV that the coupling takes from the gap in r²SCAN on this structure."], "on_the_method": {"known_error": "In our tests on ten ionic halides to which it gave 4 to 6 eV, HSE06 was 1.1 to 2.6 eV narrower than the measured band gap."}}, "run_times": {"this_property": ["HSE06 single point with band energies (8 atoms, 36 k-points, bands at 7 k-points): 7 s on 16 vCPUs (AMD EPYC).", "r²SCAN single point (8 atoms, 60 k-points): 14 s on 4 vCPUs (Intel Xeon).", "r²SCAN single point (8 atoms, 210 k-points): 3 s on 16 vCPUs (AMD EPYC).", "r²SCAN single point with band energies (8 atoms, 60 k-points, bands at 189 k-points): 5 s on 16 vCPUs (AMD EPYC).", "r²SCAN single point with band energies (8 atoms, 60 k-points, bands at 7 k-points): 6 s on 4 vCPUs (Intel Xeon).", "r²SCAN+SOC single point with band energies (8 atoms, 60 k-points, with a search for the band edges over many further k-points): 22 s on 16 vCPUs (Intel Xeon).", "Together these used 11 vCPU-minutes.", "Of these, the runs added for a study of the band edges with spin–orbit coupling (methods run: r²SCAN, r²SCAN+SOC) used 9.3 vCPU-minutes.", "A calculation may also rest on runs that weren't added for it."]}}